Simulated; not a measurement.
{"defect": "Ti in place of Si", "place": "2.1 Å into the Si₀.₇₅Ge₀.₂₅ from interface 1, the (001) interface of Si₀.₇₅Ge₀.₂₅ under Si", "stack": "Si₀.₇₅Ge₀.₂₅ on Si(001)", "series": ["an impurity on one Si site of Si₀.₇₅Ge₀.₂₅ (at atom Si102) in a stack of Si₀.₇₅Ge₀.₂₅ on Si(001), by its element"], "model": "The clean cell has 240 atoms and is 12.2 × 12.2 Å in the plane. It repeats 17 Å of Si₀.₇₅Ge₀.₂₅ and 16 Å of Si, with no vacuum. The cell is a coherent (001) superlattice of 17 Å of Si₀.₇₅Ge₀.₂₅ and 16 Å of Si, with Si's r²SCAN lattice constant in the plane (a = 5.444 Å). The Si₀.₇₅Ge₀.₂₅ is compressed by 0.9%. The alloy is quasi-random, with nearly its mean composition in each plane, and its band edges are those of a small cell that was chosen to match larger random ones'. It was built from the ideal lattices, and r²SCAN relaxed its atoms and, with the alloy ordered, its period.", "method": "Plane-wave PAW DFT in our DFT code, with waves that fade out about a cutoff of 510 eV and end at 561, the one k-point (¼, ¼, ¼) and 0.01 eV of Gaussian smearing. The meta-GGA r²SCAN and the screened hybrid HSE06 each relaxed all the atoms, at a fixed lattice. The learned potential PET-MAD, which knows no charge, relaxed 46 starts near this site and proposed 10 forms. Rough neutral single points, and then the relaxed states' orbitals, suggested which charges could be stable with the Fermi level between about -0.2 and 1.1 eV on HSE06's scale below. No charge past ±4 was tried, nor past ±2 in a cell that differs from the clean one only by an O atom or an added H. r²SCAN relaxed the likeliest forms, and some that were built by rule, with the charge +2, +1, 0, −1, −2, −3 or −4. In each charge that it held, it also relaxed any new form among the lowest two that another learned potential found from those forms and 32 or more distortions. That search had two rounds, whose starts and forms are counted together, repeats included. The second had more and other distortions, and handed up to twice as many forms to r²SCAN. HSE06 relaxed the lowest of them and further starts, with the charge +2, +1, 0, −1 or −2. Each charge's lowest state was then solved again, in every functional, with a free spin and a search for lower electronic states. A charge counts only if it stays at the defect. Its periodic images are removed by this study's own solution of Komsa and Pasquarello's model, with a Gaussian charge and a fitted dipole between layers of calculated permittivity, lined up at the far atoms. As a check, HSE06 relaxed each state again in a cell of twice the area, without that search. A layer's band edges are calculated apart, in the same functional on a k-mesh, and lined up by the potential at its inner atoms. They are the bulk material's, and lack a thin layer's confinement, though a monolayer's are those of the lone sheet. A crystal's have r²SCAN's shift from spin–orbit coupling, which nothing else has, and a glass's lie in the tails of its bands. No energy has vibrations or temperature.", "known_errors": "Against 10 measured levels of dangling bonds at Si and SiC under SiO₂, HSE06 was 0.58 eV off on average (28% of the gap). That failed our check, as it did no better between like cases than predicting no change. On Si its +1/0 levels were on average 0.31 eV too low (28%), and its 0/−1 levels 0.13 eV too high (12%). On SiC those of a C adatom over a second-layer C, which may not be the measured centre, were 2.01 eV too high (62%). Against 46 measured levels of main-group defects in bulk crystals, placed in the middle of such stacks' channels, HSE06 gave a value for 43, and was 0.13 eV off on average (7% of the gap). That missed our marks, but beat predicting no change between like cases. Against 24 measured levels of transition metals placed likewise, HSE06 was 0.18 eV off on average (13% of the gap). That passed our check. Against 7 measured valence offsets of heterojunctions, HSE06 was 0.12 eV off on average (23% of their size). That missed our marks, but beat predicting no change between like cases. HSE06's isotropic hyperfine couplings were a median of 22% from 9 measured ones. That missed our marks, but beat predicting no change between like cases. This stack's HSE06 barrier for holes from Si₀.₇₅Ge₀.₂₅ into Si, as a mean over its interfaces, is 0.04 eV (21%) over the median of 4 laboratories' measurements. A 4×4 k-mesh moved r²SCAN's formation energies of seven defects by up to 0.03 eV (about 1%) in a stack on Si that is 12 Å wide, and a Si vacancy's by 0.18 eV (about 5%) in one of 11 Å. The search for forms had one round unless the method says two, and it can miss a lower one, above all in a glass. After one round, a harder search put some charge over 0.1 eV lower in r²SCAN in 18 of 70 random defects, by 0.55 eV on average (19% of those formation energies) and up to 1.3. After two, a third round did so in 8 of 50 others, by 0.47 eV on average (23% of those formation energies) and up to 1.0. A state with fewer than two unpaired electrons had our DFT code's light search for lower electronic states, and its standard one lowered none of 180 such states. In 139 defects, VASP's r²SCAN levels on the same structures differed by 0.02 eV on average (0.8% of the first layer's HSE06 gap).", "conventions": "Edges, levels and orbitals count from each functional's own valence edge of Si₀.₇₅Ge₀.₂₅, where that layer comes nearest to the defect. A formation energy has the Fermi level there, and exchanges atoms with hcp Ti and Si. A solid element has its r²SCAN structure, a dense k-mesh, and no spin unless it's Cr, Mn, Fe, Co or Ni. A hybrid's energy for a metal is a doubtful zero, as the program often warned there of an unstable state, and its search lowered Co and Ni by 0.1 to 0.3 eV an atom. Atoms keep their numbers in the clean stack. The near atoms' places count from the defect's centre, with z across the layers. Each is at its periodic image nearest that, so a bond may cross the cell's edge. An IAO charge is an atom's charge in our DFT code's intrinsic atomic orbitals. A distortion includes any shift of whole layers against each other, which so small a cell can exaggerate.", "the_site_in_the_clean_stack_in_HSE06": {"atoms": [{"atom": "Si102", "bonds_angstrom": ["Si 2.354", "Si 2.360", "Si 2.360", "Si 2.360"], "bond_angles_degrees": [107.9, 108.9, 109.3, 110.1, 110.3, 110.4], "iao_charge": 0.0}]}, "band_edges_eV": {"HSE06": {"Si₀.₇₅Ge₀.₂₅": {"valence": 0.0, "conduction": 0.91}, "Si": {"valence": -0.26, "conduction": 0.86}}, "HISS": {"Si₀.₇₅Ge₀.₂₅": {"valence": 0.0, "conduction": 1.17}, "Si": {"valence": -0.28, "conduction": 1.12}}, "TASK": {"Si₀.₇₅Ge₀.₂₅": {"valence": 0.0, "conduction": 0.83}, "Si": {"valence": -0.25, "conduction": 0.76}}, "r²SCAN": {"Si₀.₇₅Ge₀.₂₅": {"valence": 0.0, "conduction": 0.57}, "Si": {"valence": -0.24, "conduction": 0.52}}, "G₀W₀ from HSE06, in the bulk crystal, on HSE06's scale, with no like correction to the defect's levels": {"known_error": "G₀W₀'s edges aren't shown to be better than the hybrids'. It has no vertex terms or vibrations, its gap of Si is 1.41 eV, or 26% over the 1.12 measured at room temperature, and a start from r²SCAN made seven crystals' gaps 6 to 15% narrower.", "Si₀.₇₅Ge₀.₂₅": {"valence": -0.55, "conduction": 0.62}, "Si": {"valence": -0.81, "conduction": 0.6}}}, "lowest held charges as the Fermi level rises through the gap of Si₀.₇₅Ge₀.₂₅": {"HSE06": ["0", "−1"], "HISS": ["0", "−1"], "TASK": ["0", "−1"], "r²SCAN": ["0", "−1"]}, "charge_transition_levels": [{"charges": "0/−1", "eV": {"HSE06": 0.62, "HISS": 0.65, "TASK": 0.62, "r²SCAN": 0.49}, "against Si₀.₇₅Ge₀.₂₅": {"in the gap": ["HSE06", "HISS", "TASK", "r²SCAN"]}, "in_HSE06": {"both_charges_can_be_the_lowest": true, "mass_weighted_distortion_angstrom_root_u": 0.7, "from the edges of Si₀.₇₅Ge₀.₂₅, eV": {"over_valence": 0.62, "under_conduction": 0.3}, "from the edges of Si, eV": {"over_valence": 0.88, "under_conduction": 0.25}, "at the fixed atoms of charge −1": {"vertical_level_eV": 0.59, "relaxation_energy_eV": 0.03}, "eV in a cell of twice the area": 0.62}}], "U = E(q+1) + E(q−1) − 2E(q), in eV, by q": {"0": {"r²SCAN": 1.2}}, "charge_states": [{"charge": "0", "formation_energy_eV": {"HSE06": 2.1, "HISS": 2.01, "r²SCAN": 2.07}, "in_HSE06": {"net_spin_moment_mu_B": 0, "atoms": [{"atom": "Ti241", "bonds_angstrom": {"Si117": 2.497, "Si97": 2.503, "Si92": 2.503, "Si112": 2.503}, "bond_angles_degrees": [106.4, 108.3, 109.3, 110.7, 110.9, 111.2], "iao_charge": 0.95}], "new_bonds_angstrom": {"Si92–Ti241": 2.5, "Si97–Ti241": 2.5, "Si112–Ti241": 2.5, "Si117–Ti241": 2.5}, "largest_move_of_a_host_atom_angstrom": {"within 5 Å": 0.15, "beyond": 0.04}, "localised_orbitals": [{"eV": 1.1, "spin": "both", "filling": 0.0, "share_on_the_near_atoms": 0.38, "largest_shares": {"Ti241": 0.2}}], "included_correction_for_periodic_images_eV": 0.0, "near_atoms_angstrom": {"Ti241": [0.0, 0.0, 0.0], "Si117": [0.64, -1.89, 1.5], "Si97": [1.95, 0.6, -1.46], "Si92": [-1.91, -0.66, -1.47], "Si112": [-0.63, 1.91, 1.49], "Si109": [-3.63, -1.23, 0.01], "Si110": [-1.24, 3.65, 0.04], "Ge106": [1.21, -3.67, 0.0], "Si82": [1.25, 2.41, -2.75], "Si107": [3.67, 1.22, 0.01], "Si90": [-2.48, 1.21, -2.76], "Si122": [1.24, 2.46, 2.78], "Si127": [2.46, -1.21, 2.8], "Si81": [-1.23, -2.46, -2.8], "Si130": [-2.42, 1.23, 2.83], "Si121": [-1.2, -2.45, 2.82], "Si87": [2.45, -1.25, -2.81]}}, "change of HSE06's formation energy in a cell of twice the area, eV": 0.0, "higher_forms_without_the_electronic_search": {"r²SCAN": [{"eV_higher": 0.13, "net_spin_moment_mu_B": 0, "new_bonds_angstrom": {"Si92–Ti241": 2.46, "Si97–Ti241": 2.45, "Si112–Ti241": 2.45, "Si117–Ti241": 2.67}}, {"eV_higher": 0.52, "net_spin_moment_mu_B": 0, "new_bonds_angstrom": {"Ge72–Ti241": 2.98, "Si82–Ti241": 2.62, "Si90–Ti241": 2.62, "Si92–Ti241": 2.52, "Ge93–Ti241": 2.93, "Si97–Ti241": 2.53, "Si100–Ti241": 2.9, "Si110–Ti241": 2.43, "Si112–Si117": 2.56, "Si112–Ti241": 2.54}, "broken_bonds_angstrom": {"Si110–Si112": 3.08}}, {"eV_higher": 0.58, "net_spin_moment_mu_B": 0, "new_bonds_angstrom": {"Si92–Si97": 2.59, "Si92–Ti241": 2.54, "Si109–Ti241": 2.42, "Ge111–Ti241": 2.92, "Si112–Ti241": 2.52, "Si117–Ti241": 2.51, "Ge120–Ti241": 2.92, "Si121–Ti241": 2.6, "Si130–Ti241": 2.61, "Si132–Ti241": 2.95}, "broken_bonds_angstrom": {"Si92–Si109": 3.05}}, {"eV_higher": 0.69, "net_spin_moment_mu_B": 0, "new_bonds_angstrom": {"Si82–Ti241": 2.92, "Si92–Si112": 2.45, "Ge93–Ti241": 2.62, "Si97–Ti241": 2.44, "Si103–Ti241": 2.99, "Si107–Ti241": 2.88, "Si110–Ti241": 2.53, "Si112–Si117": 2.42, "Si112–Ti241": 2.52, "Si118–Ti241": 2.6, "Si122–Ti241": 2.53}, "broken_bonds_angstrom": {"Si110–Si112": 3.26, "Si112–Si122": 3.28}}, {"eV_higher": 0.83, "net_spin_moment_mu_B": 2, "new_bonds_angstrom": {"Si92–Ti241": 2.49, "Si109–Ti241": 2.57, "Ge111–Ti241": 2.93, "Si112–Ti241": 2.53, "Si117–Ti241": 2.5, "Ge120–Ti241": 2.95, "Si121–Ti241": 2.6, "Si130–Ti241": 2.62, "Si132–Ti241": 3.0}}]}}, {"charge": "−1", "formation_energy_eV": {"HSE06": 2.72, "HISS": 2.66, "r²SCAN": 2.55}, "in_HSE06": {"net_spin_moment_mu_B": 1, "atoms": [{"atom": "Ti241", "bonds_angstrom": {"Si117": 2.499, "Si92": 2.506, "Si97": 2.507, "Si112": 2.508}, "bond_angles_degrees": [105.4, 107.5, 109.7, 111.4, 111.4, 111.5], "iao_charge": 0.86}], "new_bonds_angstrom": {"Si92–Ti241": 2.51, "Si97–Ti241": 2.51, "Si112–Ti241": 2.51, "Si117–Ti241": 2.5}, "largest_move_of_a_host_atom_angstrom": {"within 5 Å": 0.16, "beyond": 0.05}, "hirshfeld_spins": {"Ti241": 0.87}, "hyperfine_couplings_MHz": [{"atom": "Si117", "isotope": "Si-29", "isotropic": 37.9, "principal_values": [35.9, 36.9, 40.9]}, {"atom": "Si97", "isotope": "Si-29", "isotropic": 35.7, "principal_values": [33.8, 34.8, 38.6]}, {"atom": "Si112", "isotope": "Si-29", "isotropic": 35.6, "principal_values": [33.7, 34.6, 38.5]}, {"atom": "Si92", "isotope": "Si-29", "isotropic": 34.6, "principal_values": [32.6, 33.6, 37.6]}], "localised_orbitals": [{"eV": -0.04, "spin": "up", "filling": 1.0, "share_on_the_near_atoms": 0.88, "largest_shares": {"Ti241": 0.67}}], "included_correction_for_periodic_images_eV": 0.03, "near_atoms_angstrom": {"Ti241": [0.0, 0.0, 0.0], "Si117": [0.64, -1.88, 1.52], "Si97": [1.94, 0.6, -1.47], "Si112": [-0.63, 1.9, 1.51], "Si92": [-1.91, -0.65, -1.49], "Si109": [-3.62, -1.22, -0.01], "Si110": [-1.24, 3.63, 0.05], "Ge106": [1.21, -3.65, 0.02], "Si107": [3.66, 1.22, 0.0], "Si82": [1.27, 2.4, -2.76], "Si90": [-2.49, 1.2, -2.77], "Si122": [1.23, 2.47, 2.8], "Si81": [-1.24, -2.45, -2.81], "Si121": [-1.19, -2.46, 2.83], "Si130": [-2.42, 1.25, 2.84], "Si127": [2.46, -1.23, 2.81], "Si87": [2.46, -1.23, -2.82]}}, "change of HSE06's formation energy in a cell of twice the area, eV": 0.01, "higher_forms_without_the_electronic_search": {"r²SCAN": [{"eV_higher": 0.52, "net_spin_moment_mu_B": 1, "new_bonds_angstrom": {"Ge72–Ti241": 2.97, "Si82–Ti241": 2.61, "Si90–Ti241": 2.59, "Si92–Ti241": 2.51, "Ge93–Ti241": 2.92, "Si97–Ti241": 2.57, "Si100–Ti241": 2.84, "Si110–Ti241": 2.43, "Si112–Si117": 2.58, "Si112–Ti241": 2.52}, "broken_bonds_angstrom": {"Si110–Si112": 3.04}}, {"eV_higher": 0.61, "net_spin_moment_mu_B": 1, "new_bonds_angstrom": {"Si92–Si97": 2.62, "Si92–Ti241": 2.53, "Si109–Ti241": 2.42, "Ge111–Ti241": 2.87, "Si112–Ti241": 2.55, "Si117–Ti241": 2.52, "Ge120–Ti241": 2.9, "Si121–Ti241": 2.58, "Si130–Ti241": 2.59, "Si132–Ti241": 2.94}, "broken_bonds_angstrom": {"Si92–Si109": 3.0}}, {"eV_higher": 1.18, "net_spin_moment_mu_B": 1, "new_bonds_angstrom": {"Si92–Ge99": 2.56, "Si92–Ti241": 2.67, "Si97–Ti241": 2.59, "Si109–Ti241": 2.48, "Si112–Ti241": 2.58, "Si117–Ti241": 2.56}, "broken_bonds_angstrom": {"Ge99–Si109": 3.47}}]}}], "HSE06's levels beyond that range, without the electronic search, eV": {"+1/0": -0.6, "+2/0": -0.38}, "charges_tried_and_not_held": {"HSE06": {"−2": "an electron lay in the stack's own empty states, wholly or in part"}, "r²SCAN": {"−2": "an electron lay in the stack's own empty states, wholly or in part", "−3": "an electron lay in the stack's own empty states, wholly or in part", "−4": "an electron lay in the stack's own empty states, wholly or in part"}}, "agreement_of_the_functionals": {"formation_energies_of_one_sign": "2 of 2"}, "run_times": ["r²SCAN relaxation in our DFT code (240 atoms): 38 s on 16 vCPUs (AMD EPYC).", "search of the defect's forms with the learned potential PET-MAD, 2 runs (240 atoms): 232 to 241 s each on 16 vCPUs (Intel Xeon).", "r²SCAN single point with a search for lower states in our DFT code (240 atoms): 121 s on 16 vCPUs (AMD EPYC).", "r²SCAN rough single points on the proposed forms in our DFT code, 2 runs (240 atoms): 32 to 136 s each on 16 vCPUs (AMD EPYC 9755).", "r²SCAN relaxation in our DFT code, 43 runs (240 atoms): 10 to 41 s each on one H100.", "relaxations with a learned potential, and not DFT, 8 runs (240 atoms): 4 to 11 s each on one shared H100.", "r²SCAN single point with a search for lower states in our DFT code, 4 runs (240 atoms): 18 to 19 s each on one H100.", "HSE06 relaxation in our DFT code, 2 runs (240 to 480 atoms): 15 to 34 s each on one H200.", "HSE06 single point with a search for lower states in our DFT code (240 atoms): 36 s on one H200.", "HSE06 relaxation in our DFT code, 9 runs (240 to 480 atoms): 15 to 140 s each on one H100.", "HSE06 single point with a search for lower states in our DFT code, 3 runs (240 atoms): 63 to 96 s each on one H100.", "HISS single point with a search for lower states in our DFT code, 2 runs (240 atoms): 91 to 135 s each on one H100.", "HISS single point with a search for lower states in our DFT code (240 atoms): 59 s on one H200.", "TASK single point with a search for lower states in our DFT code, 2 runs (240 atoms): 18 to 20 s each on one H100.", "TASK single point with a search for lower states in our DFT code (240 atoms): 140 s on 16 vCPUs (AMD EPYC)."]}